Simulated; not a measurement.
{"formula": "Na4MgNp3N8", "space_group": "R-3m", "property": "band gap", "method": {"name": "HSE06, without phonons or spin–orbit coupling", "program": "dft", "known_error": "We have no test on such magnets, and in our tests on four magnetic dioxides of actinides HSE06 missed the measured gap by 0.3 eV on average."}, "notes": ["Whether the gap is direct is left open, since the calculated cell is nearly 4 copies of a smaller one, whose bands it folds together.", "Spin–orbit coupling, which is left out, splits a partly filled f shell, and may change this gap markedly.", "The remaining notes are on the crystal's structure and ground state.", "A partly filled 5f shell has several states in r²SCAN, and a calculation can end in one that is up to 0.1 eV per atom above the lowest, with another gap and another ranking of the magnetic orders.", "The ground state's moments on neptunium are the spins alone, without the orbital moments that spin–orbit coupling brings. The real moments on neptunium, and their order, may be quite different, or they may vanish.", "r²SCAN puts the filled 5f levels of neptunium too high and the empty ones too low, so the real gap may be much wider than r²SCAN's.", "r²SCAN can choose the wrong magnetic order, or give one to a crystal that really has none."], "caution": "The crystal's structure or ground state is in some doubt; see the notes after the results.", "structure": {"cell": {"a": 6.779, "c": 16.707}, "sites": [["Na", "3a", 0, 0, 0], ["Na", "9e", 0.5, 0, 0], ["Mg", "3b", 0, 0, 0.5], ["Np", "9d", 0.5, 0, 0.5], ["N", "6c", 0, 0, 0.2304], ["N", "18h", 0.1543, 0.8457, 0.1055]], "relaxed_in": "r²SCAN", "starting_structure": "a calculated one from the Alexandria database"}, "values": {"band_gap_eV": 2.18, "gap_type": null, "least_direct_gap_eV": null, "band_gap_with_spin_orbit_eV": null}, "ground_state": {"method": "r²SCAN", "program": "dft", "energy_above_hull_meV_per_atom": 24, "band_gap_eV": 1.02, "band_gap_with_spin_orbit_eV": 0.75, "magnetic_order": "ferrimagnetic", "kind_of_order_is_decided_in_this_method": false}, "notes_on_the_results": {"notes": ["HSE06 with spin–orbit coupling isn't set up here for magnets. The change that the coupling makes in r²SCAN would leave a gap of 1.92 eV, but what it does to this partly filled shell there needn't hold in HSE06.", "The remaining notes are on the crystal's structure and ground state.", "The magnetic order is undecided, since the lowest states are too close to rank with confidence."]}, "run_times": {"this_property": ["HSE06 single point with band energies, 2 runs (16 atoms, 3×3×3 k-mesh, bands at 6 k-points, spin-polarised): 2.9 to 3.6 min each on 16 vCPUs (Intel Xeon).", "PBEsol+U single point, 2 runs (16 atoms, 16 k-points, spin-polarised): 20 to 27 s each on 4 vCPUs (Intel Xeon).", "PBEsol+U search for the lowest filling of the orbitals (16 atoms, 16 k-points, spin-polarised, light settings): 20 s on 4 vCPUs (Intel Xeon).", "Together these used 1.8 vCPU-hours."]}}